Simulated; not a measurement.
{"formula": "FrFeBr4", "space_group": "P2_1/c", "property": "orbital make-up of the electronic states", "method": {"name": "r²SCAN+U+rVV10 (U = 2.5 eV on Fe), with Löwdin's projections of the states", "program": "our DFT code", "known_error": "In our tests on eleven compounds of Cr to Ni, VASP's U, which acts on other orbitals than our DFT code's, gave the d states 1 to 9 points more of the valence edge, in one made the lowest empty state another band's, and moved the d states' centre up by up to 0.4 eV and the anion's p down by up to 0.6 in the five where those were compared, while another choice of orbitals often changes a share by 10 to 60% of itself."}, "notes": ["Our DFT code projects the states on free atoms' orbitals, made orthogonal by Löwdin's method, and our own script averages over energy, so counts and shares are approximate.", "A shell's centre is the mean energy of the middle 80% of its filled states, over all its element's atoms, and its marks are the means around their 10% and 90% points. Its count includes its share of the bonds, so a formally empty shell has one too.", "Energies are from the valence-band top, and states are counted down to −12 eV, or −17 for Br 4p. A shell may have gaps between its marks, so its centre is a mean and needn't be a level. Weight in a distant band can pull a mark far out, and the centre too.", "The U lowers the filled states of the shell that it acts on and raises the empty ones, so these figures depend on its size.", "The shares of the highest filled and the lowest empty state are means over any states that are degenerate with them. Those within 0.3 eV can differ, since a flatter band nearby can outweigh that state.", "The rest of the states lies in shells that aren't named, such as most elements' outer s, or in no orbital, as between the atoms. Most metals' empty p shells aren't projected on, so their neighbours' counts and shares take in part of that weight.", "These states are calculated without spin–orbit coupling, which would split Br 4p.", "The remaining notes are on the crystal's structure and ground state.", "Nearly all the compounds of Fr from which the hull is built are copies of like elements' compounds, so a missing competing phase is likelier than usual.", "In our tests on five chlorides and bromides, the gap in r²SCAN with a U was up to 1.5 eV too narrow.", "r²SCAN+U+rVV10 can choose the wrong magnetic order, or give one to a crystal that really has none."], "structure": {"cell": {"a": 6.641, "b": 17.277, "c": 7.722, "beta": 105.06}, "sites": [["Fr", "4e", 0.1896, 0.1351, 0.2853], ["Fe", "4e", 0.1906, 0.6266, 0.7974], ["Br", "4e", 0.1737, 0.1489, 0.7867], ["Br", "4e", 0.2811, 0.5557, 0.5701], ["Br", "4e", 0.2694, 0.5532, 0.0647], ["Br", "4e", 0.3593, 0.7469, 0.8535]], "relaxed_in": "r²SCAN+U+rVV10 (U = 2.5 eV on Fe)", "starting_structure": "a guess, made by putting other elements into another crystal's structure, with its cell estimated from like compounds, by learned potentials and a fit to DFT's volumes"}, "values": {"filled_shells": {"Fe 3d": {"electrons_per_atom": 5.9, "centre_eV": -5.31, "lower_mark_eV": -6.0, "upper_mark_eV": -1.3}, "Br 4p": {"electrons_per_atom": 5.5, "centre_eV": -1.29, "lower_mark_eV": -2.9, "upper_mark_eV": -0.3}}, "shares_within_0.3_eV_of_the_valence_band_top_percent": {"Br 4p": 94, "Fe 3d": 4, "the rest": 1}, "shares_within_0.3_eV_of_the_conduction_band_bottom_percent": {"Fe 3d": 77, "Br 4p": 20, "the rest": 3}, "shares_of_the_highest_filled_state_percent": {"Br 4p": 96, "Fe 3d": 3, "the rest": 1}, "shares_of_the_lowest_empty_state_percent": {"Fe 3d": 73, "Br 4p": 23, "the rest": 4}}, "ground_state": {"method": "r²SCAN+U+rVV10", "program": "our DFT code", "energy_above_hull_meV_per_atom": 0, "magnetic_order": "antiferromagnetic"}, "run_times": {"this_property": ["Our DFT code, r²SCAN+U+rVV10 single point with density of states (48 atoms, 3×3×3 k-mesh, 140-point k-mesh for the density of states, spin-polarised): 35 min on 16 vCPUs (Intel Xeon)."]}}